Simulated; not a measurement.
{"film": "amorphous In–Ga–Zn oxide (In:Ga:Zn = 2:1:3)", "defect": "none", "method": "Plane-wave PAW DFT in VASP 6.6.1, with the potentials In_d, Ga_d_GW, Zn, O and H, at 450 eV, in a periodic amorphous cell of about 72 metal atoms, made self-consistent at the one k-point (¼, ¼, ¼). Each run begins with a rough one in PBEsol, which in a charged cell gives a BRMIX warning, as it starts from neutral atoms. Every run is a single point at a structure that r²SCAN relaxed in our DFT code, in a cell that a learned potential had quenched. r²SCAN and LAK are meta-GGAs, and HSE06 is a screened hybrid. A quadrupole coupling, as NMR sees it, is C_Q = eQV_zz/h, where V_zz is the largest principal value in size of the electric field gradient at the nucleus, with the atoms at rest and no spin. η is that tensor's asymmetry, from 0 to 1, and near 1 the sign of C_Q means little. Q is 2.85783 for ²H, −25.58 for ¹⁷O, 772 for ¹¹⁵In, 107 for ⁷¹Ga and 122 for ⁶⁷Zn, in mb (Pyykkö, Mol. Phys. 116, 1328, 2018), the last good to 8%. The cores are frozen, so their polarisation is left out. Semicore r²SCAN frees the s and p shells under the metals' d shells, with their _sv_GW potentials at 520 eV. In, Ga and Zn count as bonded to O within 2.65, 2.35 and 2.5 Å, and to H within 2.45, 2.2 and 2.25, and H to O within 1.3.", "film's_making": "The film is modelled by 7 cubic, periodic and stoichiometric cells of 162 atoms, with no surface and no hydrogen of their own. A learned potential cooled each from a melt, at 10 K/ps from 1,900 to 700 K, at no pressure. 3 more of this film's cells were dropped for beginning to crystallise. r²SCAN relaxed the cells to zero pressure, though a cube keeps a shear stress of about 1 GPa, and aged them: it put a vacancy (neutral, and +2) or a proton at each O, or a hydride beside each metal atom, relaxed, undid that and relaxed again, and kept any form that was over 0.04 eV lower with no O–O or metal–metal bond. A wider search can still find lower ones. A sputtered or ALD film isn't made so, and its structure may differ.", "known_errors": "Against PySCF's r²SCAN with all electrons in 11 small molecules, the gradients at In, Ga and Zn were on average 10 to 12% too small with the usual potentials, and 2 to 4% with semicore ones, which free the next s and p shells. With either they were about 4% too small at O, and 3% too large at H. In four cells of amorphous InGaZnO₄, semicore potentials raised In's by 10%, Ga's by 9% and Zn's by 4%. No value here is corrected for that. In five defects' cells with the usual potentials, a cutoff of 600 eV or four k-points moved an element's in r²SCAN by under 1% on average. No larger cell was tried, and no second code has repeated a film.", "lab_check": "Against seven measured couplings of Zn, Ga and O in crystalline oxides and hydroxides, r²SCAN's median miss was 20%, which misses our bar of 15%, LAK's 20% and HSE06's 18%. r²SCAN's were 20 to 26% too small at three Ga, 43% at the one Zn, and up to 17% too large at three O. With semicore potentials, which we tried afterwards, its median miss was 18%. We found none at In or H, or in a film.", "series": "Quadrupole couplings: perfect cells of amorphous In–Ga–Zn oxide (In:Ga:Zn = 2:1:3)", "cell": {"name": "cell 2", "atoms": "In24 Ga12 Zn36 O90", "side_Å": 12.63, "film's_density_g/cm³": 6.06}, "¹¹⁵In": {"columns": "the atom (and its neighbours), its shortest and longest bonds in Å, C_Q in MHz in r²SCAN, LAK, HSE06 and semicore r²SCAN, and η in r²SCAN", "rows": ["0 (6 O) 2.03 2.37 -308 -307 -323 -307 0.42", "1 (6 O) 2.09 2.47 -229 -227 -242 -245 0.98", "2 (5 O) 2.10 2.20 239 237 251 277 0.67", "3 (5 O) 2.03 2.19 -327 -326 -346 -342 0.72", "4 (5 O) 2.08 2.16 152 150 163 177 0.26", "5 (5 O) 2.11 2.21 -113 -111 -119 -126 0.83", "6 (4 O) 2.03 2.20 236 232 249 241 0.68", "7 (6 O) 2.08 2.32 195 192 207 211 0.06", "8 (5 O) 2.01 2.32 258 258 270 258 0.75", "9 (5 O) 2.07 2.20 -83 -82 -88 -86 0.43", "10 (5 O) 2.05 2.35 -301 -299 -319 -326 0.91", "11 (6 O) 2.17 2.38 131 131 138 158 0.46", "12 (5 O) 2.05 2.35 279 277 296 295 0.74", "13 (5 O) 2.07 2.23 366 361 381 401 0.26", "14 (6 O) 2.03 2.39 207 206 219 217 0.91", "15 (5 O) 2.05 2.22 -310 -309 -327 -334 0.79", "16 (5 O) 2.07 2.20 179 176 190 200 0.66", "17 (5 O) 2.09 2.18 190 188 202 211 0.43", "18 (5 O) 2.09 2.18 212 209 223 244 0.53", "19 (6 O) 2.12 2.51 211 210 223 243 0.34", "20 (6 O) 2.12 2.31 154 153 162 -164 0.98", "21 (5 O) 2.03 2.36 -202 -201 -213 -206 0.69", "22 (5 O) 2.08 2.37 -255 -251 -269 -267 0.21", "23 (6 O) 2.06 2.38 -291 -291 -308 -310 0.97"], "mean_size_of_C_Q_MHz": {"all": {"r²SCAN": 226, "LAK": 224, "HSE06": 239, "semicore r²SCAN": 244}, "the 15 with 5 O": {"r²SCAN": 231, "LAK": 229, "HSE06": 244, "semicore r²SCAN": 250}, "the 8 with 6 O": {"r²SCAN": 216, "LAK": 215, "HSE06": 228, "semicore r²SCAN": 232}}}, "⁷¹Ga": {"columns": "the atom (and its neighbours), its shortest and longest bonds in Å, C_Q in MHz in r²SCAN, LAK, HSE06 and semicore r²SCAN, and η in r²SCAN", "rows": ["24 (4 O) 1.77 1.90 -15.0 -15.0 -15.8 -16.2 0.62", "25 (5 O) 1.82 2.15 -30.3 -30.6 -31.7 -33.7 0.35", "26 (5 O) 1.87 2.19 -16.7 -16.8 -17.4 -18.4 1.00", "27 (4 O) 1.84 1.89 15.5 15.7 16.0 16.6 0.39", "28 (4 O) 1.82 1.85 -7.6 7.6 -7.9 -8.3 0.97", "29 (4 O) 1.84 1.89 -10.4 -10.5 -10.9 -11.5 0.73", "30 (4 O) 1.84 1.86 -8.1 -8.2 -8.6 -9.1 0.37", "31 (4 O) 1.79 1.93 18.3 18.4 19.1 19.6 0.67", "32 (5 O) 1.88 2.07 7.4 7.3 7.7 8.4 0.44", "33 (4 O) 1.84 1.90 -8.1 -8.1 -8.6 -8.9 0.70", "34 (4 O) 1.83 1.87 -8.4 -8.4 -8.8 -9.4 0.75", "35 (4 O) 1.82 1.90 18.5 18.6 19.5 19.9 0.38"], "mean_size_of_C_Q_MHz": {"all": {"r²SCAN": 13.7, "LAK": 13.8, "HSE06": 14.3, "semicore r²SCAN": 15.0}, "the 9 with 4 O": {"r²SCAN": 12.2, "LAK": 12.3, "HSE06": 12.8, "semicore r²SCAN": 13.3}, "the 3 with 5 O": {"r²SCAN": 18.1, "LAK": 18.2, "HSE06": 18.9, "semicore r²SCAN": 20.2}}}, "⁶⁷Zn": {"columns": "the atom (and its neighbours), its shortest and longest bonds in Å, C_Q in MHz in r²SCAN, LAK, HSE06 and semicore r²SCAN, and η in r²SCAN", "rows": ["36 (4 O) 1.90 2.05 -21.7 -22.0 -22.5 -22.9 0.84", "37 (4 O) 1.92 2.07 23.8 24.4 24.5 25.2 0.36", "38 (5 O) 1.99 2.20 16.5 16.9 16.5 17.4 0.87", "39 (6 O) 1.98 2.38 19.0 19.5 19.2 20.7 0.48", "40 (4 O) 1.88 2.17 -32.2 -32.3 -33.6 -33.5 0.72", "41 (4 O) 1.93 2.05 9.4 9.5 9.7 9.5 0.76", "42 (4 O) 1.90 2.06 -22.0 -22.3 -23.0 -23.6 0.81", "43 (4 O) 1.90 2.04 -18.2 -18.4 -19.0 -17.4 0.63", "44 (4 O) 1.92 2.13 -25.5 -25.9 -26.5 26.3 0.94", "45 (4 O) 1.84 2.08 -25.8 -26.1 -27.0 -26.5 0.84", "46 (5 O) 1.97 2.23 14.3 14.5 14.3 15.7 0.48", "47 (5 O) 1.91 2.45 -22.2 -22.7 -23.1 -24.0 0.32", "48 (5 O) 1.98 2.21 13.2 13.6 13.3 14.3 0.84", "49 (4 O) 1.92 2.03 14.2 14.4 14.5 14.8 0.62", "50 (4 O) 1.93 2.00 23.8 24.2 24.0 25.4 0.43", "51 (4 O) 1.92 2.13 22.0 22.6 22.6 22.2 0.75", "52 (4 O) 1.94 1.99 13.1 13.5 13.3 14.0 0.51", "53 (5 O) 1.94 2.25 -25.3 -25.9 -26.1 -25.4 0.61", "54 (5 O) 2.00 2.16 18.4 18.9 18.8 19.3 0.83", "55 (5 O) 1.97 2.48 16.1 16.6 16.3 17.3 0.32", "56 (4 O) 1.84 2.10 -31.9 -32.1 -33.8 -32.8 0.53", "57 (4 O) 1.96 2.05 -18.7 -19.1 -19.6 -19.3 0.26", "58 (4 O) 1.96 2.05 13.0 13.3 13.3 13.2 0.60", "59 (4 O) 1.92 2.04 15.8 16.3 16.3 15.8 0.81", "60 (4 O) 1.93 2.10 -18.7 -19.0 -19.4 -19.8 0.94", "61 (5 O) 1.94 2.24 14.6 15.0 15.1 14.1 0.93", "62 (4 O) 1.91 2.22 29.9 30.5 30.5 31.1 0.72", "63 (4 O) 1.91 2.02 -12.7 -12.9 -13.3 -14.0 1.00", "64 (4 O) 1.92 2.07 15.9 16.2 16.3 16.1 0.67", "65 (4 O) 1.90 2.02 -21.9 -22.3 -23.0 -23.2 0.74", "66 (4 O) 1.97 2.05 -10.9 -11.4 -11.4 -12.0 0.90", "67 (4 O) 1.88 2.09 -24.7 -25.0 -25.7 -25.1 0.83", "68 (4 O) 1.92 2.07 19.7 20.0 20.4 20.2 0.48", "69 (4 O) 1.92 1.98 -11.4 -11.5 -11.7 -12.3 0.62", "70 (5 O) 1.96 2.16 30.4 31.0 30.6 31.7 0.63", "71 (4 O) 1.94 2.01 11.4 11.6 -11.8 12.5 1.00"], "mean_size_of_C_Q_MHz": {"all": {"r²SCAN": 19.4, "LAK": 19.8, "HSE06": 20.0, "semicore r²SCAN": 20.2}, "the 26 with 4 O": {"r²SCAN": 19.6, "LAK": 19.9, "HSE06": 20.3, "semicore r²SCAN": 20.3}, "the 9 with 5 O": {"r²SCAN": 19.0, "LAK": 19.4, "HSE06": 19.3, "semicore r²SCAN": 19.9}}}, "¹⁷O": {"columns": "the atom (and its neighbours), its shortest and longest bonds in Å, C_Q in MHz in r²SCAN, LAK, HSE06 and semicore r²SCAN, and η in r²SCAN", "rows": ["72 (In2Zn2) 2.06 2.37 2.67 2.41 2.89 2.67 0.61", "73 (In2Zn2) 1.95 2.35 2.59 2.40 2.70 2.57 0.09", "74 (InGaZn2) 1.87 2.45 -4.40 -4.21 -4.60 -4.41 0.96", "75 (InGaZn) 1.87 2.22 4.26 4.05 4.41 4.26 0.62", "76 (InGaZn2) 1.85 2.22 2.24 2.08 2.35 2.24 0.65", "77 (In3Zn) 1.94 2.38 4.55 4.25 4.79 4.55 0.69", "78 (InGaZn2) 1.90 2.38 -2.92 -2.82 -3.01 -2.93 0.60", "79 (InGaZn2) 1.90 2.12 -3.24 -3.11 -3.40 -3.24 0.65", "80 (InZn3) 1.92 2.11 2.22 2.11 2.32 2.20 0.32", "81 (InZn3) 1.99 2.05 -1.87 -1.71 -2.07 -1.88 0.23", "82 (In2GaZn) 1.85 2.43 2.46 2.30 2.58 2.46 0.28", "83 (In2Ga) 1.85 2.14 4.49 4.18 4.71 4.49 0.57", "84 (InGaZn2) 1.84 2.19 2.11 2.00 2.24 2.11 0.34", "85 (In2Zn2) 1.94 2.32 -1.30 -1.25 -1.39 -1.30 0.12", "86 (In2GaZn) 1.91 2.27 2.49 2.35 2.65 2.49 0.64", "87 (Ga2Zn2) 1.93 2.19 3.50 3.41 3.56 3.50 0.22", "88 (GaZn3) 1.84 2.11 -2.60 -2.53 -2.70 -2.61 0.68", "89 (In2Ga) 1.82 2.29 5.00 4.64 5.28 5.01 0.25", "90 (InZn3) 1.90 2.16 3.35 3.10 3.53 3.35 0.75", "91 (In2Zn) 1.96 2.06 -3.60 -3.33 -3.84 -3.59 0.72", "92 (InZn3) 1.97 2.14 2.71 2.56 2.82 2.69 0.90", "93 (In3Zn) 2.01 2.37 2.38 2.22 2.56 2.37 0.89", "94 (InZn3) 1.94 2.13 1.72 1.61 1.79 1.70 0.56", "95 (InZn3) 2.00 2.14 -1.80 -1.80 1.79 -1.79 0.96", "96 (InGaZn) 1.82 2.17 3.67 3.46 3.85 3.67 0.94", "97 (In2Zn) 1.92 2.08 5.07 4.66 5.34 5.06 0.49", "98 (InGaZn2) 1.86 2.20 2.60 2.45 2.75 2.60 0.77", "99 (In2GaZn) 1.90 2.17 -1.44 -1.28 -1.58 -1.44 0.80", "100 (InGaZn2) 1.90 2.19 -3.01 -2.93 -3.05 -3.00 0.16", "101 (In4) 2.03 2.35 -1.65 -1.50 -1.76 -1.64 0.76", "102 (InZn2) 1.90 2.09 3.13 2.89 3.30 3.12 0.47", "103 (In2Ga) 1.89 2.07 4.53 4.15 4.79 4.54 0.67", "104 (InZn2) 1.84 2.09 5.56 5.17 5.77 5.56 0.47", "105 (In2GaZn) 1.94 2.24 2.61 2.47 2.76 2.61 0.47", "106 (In2Ga) 1.85 2.24 4.70 4.36 4.98 4.71 0.62", "107 (In2Zn2) 2.13 2.25 3.04 2.85 3.25 3.04 0.54", "108 (InZn3) 1.96 2.17 -1.55 -1.46 -1.61 -1.55 0.42", "109 (In2Zn2) 2.01 2.23 3.42 3.22 3.60 3.42 0.30", "110 (GaZn2) 1.77 1.97 4.68 4.30 4.89 4.69 0.58", "111 (In2Ga) 1.93 2.19 3.36 3.01 3.66 3.36 0.53", "112 (In2Ga) 1.88 2.13 3.69 3.34 3.96 3.71 0.67", "113 (In2Zn2) 1.97 2.23 5.68 5.29 5.94 5.68 0.19", "114 (In2Ga) 1.79 2.20 4.87 4.48 5.17 4.88 0.45", "115 (InGaZn2) 1.87 2.15 2.19 2.08 2.32 2.18 0.55", "116 (InZn3) 1.96 2.18 -3.13 -2.94 -3.21 -3.11 0.79", "117 (In2Ga) 1.82 2.17 4.69 4.34 4.94 4.69 0.71", "118 (InGaZn2) 1.84 2.38 2.13 2.00 2.20 2.13 0.63", "119 (InZn3) 1.90 2.20 -2.63 -2.56 -2.73 -2.63 0.82", "120 (InZn3) 1.99 2.17 3.16 2.93 3.32 3.15 0.46", "121 (GaZn3) 1.86 2.08 2.38 2.27 2.47 2.38 0.72", "122 (In3Zn) 1.94 2.47 2.96 2.72 3.08 2.94 0.89", "123 (InGaZn) 1.86 2.22 4.41 4.18 4.54 4.42 0.73", "124 (InZn3) 1.91 2.20 3.22 3.09 3.27 3.21 0.52", "125 (InZn2) 1.84 2.11 4.02 3.70 4.19 4.03 0.36", "126 (In2Zn2) 1.96 2.18 -3.21 -2.99 -3.43 -3.19 0.42", "127 (InGaZn2) 1.85 2.38 3.34 -3.27 3.45 3.33 0.98", "128 (In2Zn2) 1.92 2.48 3.46 3.21 3.64 3.45 0.07", "129 (GaZn3) 1.97 2.06 3.56 3.42 3.64 3.55 0.26", "130 (In2Zn2) 2.01 2.23 2.69 2.63 2.76 2.66 0.52", "131 (In3Zn) 2.07 2.37 2.79 2.61 2.98 2.79 0.29", "132 (In2Ga) 1.84 2.28 -3.96 -3.75 -4.12 -3.96 0.93", "133 (Zn3) 1.93 1.93 -1.90 -1.84 -1.95 -1.89 0.61", "134 (Ga2Zn) 1.82 1.98 4.40 4.06 4.59 4.41 0.37", "135 (In2Ga) 1.89 2.23 4.96 4.53 5.27 4.98 0.67", "136 (GaZn2) 1.84 2.09 -3.46 -3.31 -3.56 -3.46 0.47", "137 (Zn4) 1.92 2.00 2.11 2.00 2.16 2.11 0.63", "138 (InGaZn2) 1.84 2.19 -1.46 -1.36 -1.51 -1.46 0.77", "139 (GaZn2) 1.90 1.92 4.65 4.49 4.76 4.65 0.46", "140 (In2Zn2) 1.94 2.32 -1.87 -1.77 -2.02 -1.86 0.55", "141 (InZn3) 1.92 2.18 3.03 -2.79 3.21 3.02 0.98", "142 (InGaZn) 1.83 2.05 4.39 4.07 4.59 4.39 0.94", "143 (In2Zn2) 1.98 2.21 -2.15 -2.12 -2.24 -2.13 0.09", "144 (In2Zn2) 1.96 2.51 3.10 -2.88 3.27 3.10 0.99", "145 (In2GaZn) 2.02 2.25 -1.88 -1.85 -1.91 -1.86 0.18", "146 (InZn3) 1.95 2.19 -1.19 -1.12 -1.25 -1.18 0.68", "147 (InGaZn2) 1.86 2.20 -2.57 -2.46 -2.73 -2.58 0.43", "148 (In2Zn) 1.97 2.10 -4.41 -4.26 -4.63 -4.40 0.81", "149 (InGaZn) 1.87 2.03 5.21 4.89 5.44 5.21 0.55", "150 (InZn3) 1.93 2.11 -2.95 -2.83 -3.05 -2.94 0.83", "151 (InGaZn2) 1.88 2.17 -4.12 -3.89 -4.36 -4.12 0.59", "152 (In2Zn2) 1.98 2.21 -1.48 -1.44 -1.55 -1.47 0.62", "153 (InGaZn2) 1.86 2.32 -2.19 -2.16 -2.29 -2.21 0.91", "154 (In2Zn2) 2.04 2.15 -2.79 -2.53 -3.06 -2.79 0.33", "155 (InGaZn2) 1.86 2.24 -2.44 -2.31 -2.55 -2.44 0.41", "156 (In2GaZn) 1.89 2.36 2.74 2.60 2.86 2.73 0.36", "157 (In3Zn) 2.09 2.26 3.59 3.32 3.86 3.58 0.32", "158 (Ga2Zn) 1.84 2.05 -4.27 -4.07 -4.43 -4.29 0.87", "159 (InGaZn2) 1.90 2.23 4.03 3.84 4.18 4.03 0.36", "160 (In3Zn) 2.09 2.39 -3.48 -3.30 -3.70 -3.46 0.31", "161 (InGa2Zn) 1.84 2.18 2.44 2.37 2.44 2.43 0.83"], "mean_size_of_C_Q_MHz": {"all": {"r²SCAN": 3.18, "LAK": 2.99, "HSE06": 3.33, "semicore r²SCAN": 3.17}, "the 27 with 3 metals": {"r²SCAN": 4.27, "LAK": 3.98, "HSE06": 4.48, "semicore r²SCAN": 4.28}, "the 63 with 4 metals": {"r²SCAN": 2.71, "LAK": 2.56, "HSE06": 2.84, "semicore r²SCAN": 2.7}}}, "run_times": ["r²SCAN ground state, with core levels and field gradients, in VASP (162 atoms): 1,687 s on 16 vCPUs (Intel Xeon).", "LAK ground state, with core levels and field gradients, in VASP (162 atoms): 448 s on 16 vCPUs (AMD EPYC).", "HSE06 ground state, with core levels and field gradients, in VASP (162 atoms): 2,672 s on 16 vCPUs (AMD EPYC).", "semicore r²SCAN ground state, with core levels and field gradients, in VASP (162 atoms): 1,738 s on 16 vCPUs (Intel Xeon)."]}